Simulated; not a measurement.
{"formula": "ZnO", "space_group": "F-43m", "property": "point defect", "of": {"defect": "Cl on O's site"}, "method": {"name": "r²SCAN supercell at one k-point, searched from several starting structures in PBEsol, relaxed in VASP, given its energies by single points in our DFT code, corrected for its size, and set against HSE06's band edges", "program": "VASP 6.6.1 for the supercells' structures, with our DFT code for their energies, our DFT code for the band edges and the permittivity, and pydefect 0.10.1 for the correction", "known_error": "Twenty donors' levels were 0.15 eV from measured ones on average, but the seven deeper than 0.1 eV were 0.4 off and the worst 1.4; formation energies were 0.5 eV off for Schottky and Frenkel pairs, nearly all in halides, and a like calculation of neutral oxygen vacancies was 0.8 eV off. All those tests but the oxygen vacancies' had VASP's energies for the supercells, and not our DFT code's. The cells weren't relaxed again in our DFT code, which would usually change the energies only slightly."}, "notes": ["Charges from +1 to −1 were calculated, in a supercell of 54 atoms whose images lie 9.7 Å apart. There, at one mean-value k-point, away from Γ, VASP relaxed seven defect structures with PBEsol, and then, with r²SCAN, the best at each charge that the defect held. A relaxation stops, often at its first step in the second functional, once it is predicted to gain under 4 meV more in the first or 8 meV in the second, and that gain is counted. One that runs out of steps may have up to 50 meV left. The size correction (after Kumagai and Oba) uses a static permittivity of 9.3.", "The remaining notes are on the crystal's structure and ground state.", "A real form can lie above another if it is made at high pressure or temperature. DFT can also misrank two forms, as r²SCAN puts rutile above anatase, and hcp Co above bcc.", "The gap of an oxide of Zn, Cd, In or tetravalent Sn in r²SCAN is often half the real one."], "caution": "Some of these results are doubtful; see the notes after them.", "values": {"host_band_gap_eV": 2.4, "stable_charges": [1, 0], "further_charges_may_be_stable": true, "transition_levels": [{"charges": "+1/0", "above_valence_band_eV": 2.37, "below_conduction_band_eV": 0.03, "kind": "shallow donor"}], "formation_energy_with_fermi_level_at_valence_band_top_eV": {"+1": -1.58, "0": 0.79}, "formation_energy_with_fermi_level_in_mid_gap_eV": -0.38, "growth_for_these_energies": {"favours_the_defect": "most", "chemical_potentials_from_elements_at_0_K_eV": {"Cl": -2.07, "O": -3.25}, "in_equilibrium_with": ["elemental Zn", "solid ZnCl₂ from the Materials Project"]}}, "structure": {"cell": {"a": 4.553}, "sites": [["Zn", "4a", 0, 0, 0], ["O", "4c", 0.25, 0.25, 0.25]], "relaxed_in": "r²SCAN", "starting_structure": "a calculated one from the Materials Project"}, "ground_state": {"method": "r²SCAN", "program": "our DFT code", "energy_above_hull_meV_per_atom": 9, "magnetic_order": "none"}, "notes_on_the_results": {"notes": ["Aligned by the mean electrostatic potential, HSE06's valence-band top lies 0.91 eV below r²SCAN's, and its conduction-band bottom 0.37 eV above r²SCAN's, whose gap is 1.13 eV with the supercell's settings. Unless it is said below, a deep level stays put while those edges move, so its depth changes by that edge's shift.", "The formation energies and levels are from single points in our DFT code with r²SCAN, at the same k-point, on the structures that VASP relaxed: the perfect cell's and the defect's at a charge of +1. The elements' energies are our DFT code's too, as the chemical potentials are. The structures, the spins, the orbitals that decide which states count and the band masses are VASP's. So are r²SCAN's own gap and band edges above.", "The level (+1/0) is shallow: no deeper state of its electron was found by a search that began in PBEsol, and a hydrogen-like model with a calculated band mass of 0.19 free-electron masses binds it by roughly 0.031 eV.", "At a charge of +1, it has 4 Zn at 2.33 Å, where O had 4 Zn at 1.97 Å.", "At a charge of −1 the extra electrons spread widely from each of the search's usual starting structures that settled in PBEsol, whose conduction band lies too low. So three distorted starting structures were relaxed again at a k-point where that band lies 0.97 eV higher. None gave a settled structure with those electrons localised in the gap. A DX centre isn't ruled out.", "Cl₂ and O₂ are taken as no richer than at 1000 K and 1 bar, and all else is at 0 K. With the Fermi level less than 1.58 eV above the valence-band top its energy is below zero, so it would form until it had pushed the Fermi level back.", "Only the nearest neighbours are listed, so longer bonds may be left out. HSE06 often makes so wide a gap too narrow, by a few tenths of an eV or, in the widest, by over 2 eV, so levels may lie further from one edge or both than is given, and one just inside the true gap may be missed. The edges' error also passes into the formation energies of charged states, and of those with a shallow or localised carrier.", "The remaining notes are on the crystal's structure and ground state.", "The crystal lies 9 meV per atom above another structure of this formula, a measured one (COD 2300450) in space group P6_3mc."]}, "run_times": {"this_property": ["Our DFT code, r²SCAN single point, 3 runs: from 4 s (2 atoms, 7×7×7 k-mesh) to 22 s (54 atoms, 1 k-point) on 4 vCPUs, summing to 47 s.", "Our DFT code, HSE06 single point (2 atoms, 9×9×9 k-mesh): 6 s on 16 vCPUs (AMD EPYC).", "Our DFT code, r²SCAN single point with band energies (2 atoms, 9×9×9 k-mesh, bands at 4 k-points): 6 s on 4 vCPUs (Intel Xeon).", "Our DFT code, r²SCAN DFPT Γ-point phonons, permittivity and Born charges with their ground state (2 atoms, 10×10×10 k-mesh, further k-points of its own for the field's response): 13 s on 4 vCPUs (AMD EPYC).", "pydefect, finite-size charge corrections, 6 runs: 1 to 3 s each on 4 vCPUs (AMD EPYC), summing to 13 s.", "Its runs, timed or not, include those on the perfect crystal, and any on an element, but not those behind its hull of competing phases."]}}